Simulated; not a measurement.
{"material": "CaPb₃ on CdS(000-1)", "family": "metallic compounds on III–V and II–VI semiconductors", "design": {"semiconductor": "CdS", "face": "(000-1)", "contact": "CaPb3"}, "name": "CaPb₃ on CdS(000-1)", "semiconductor": "CdS", "semiconductor_face": "(000-1)", "contact": "CaPb3", "contact_structure": "relaxed from COD 5910096", "contact_space_group": "Pm-3m", "spin": "none, so any magnetic order is left out", "terminating_element": null, "segregated_element": null, "method": "Periodic cells of alternating semiconductor and contact, each with two interfaces and its own orientation of the contact, which takes the strain. The learned potential PET-MAD chose each cell's endings and arrangement. Our DFT code then relaxed all but the semiconductor's middle in r²SCAN (PAW, 480 eV). A barrier joins r²SCAN's Fermi level to the bulk's HSE06 band edges through the electrostatic potential in that middle, with spin–orbit coupling in the valence edge. It is the named face's, and the interface energy is the mean of that face's and the opposite one's. The interface energy is against the bulk semiconductor and the strained contact, whose strain energy is the learned potential's, at the chemical potentials given, which are in the middle of any range that is left free, and against the pure element for any added atoms. That with no reservoir has each cell at the potentials that favour it least, of those that the two crystals allow. A relaxation has settled once its forces are under 0.12 eV/Å and the next step promises under 0.03 eV, or once they are under 0.35 eV/Å and two steps have gained under 0.03 eV.", "check_against_measurements": {"summary": "This method failed its comparison with measurements on such contacts. Against 47 published barriers of cleanly laid contacts on III–V crystals, nearly all pure metals and two on an antimony-covered face, it was 0.30 eV off (root mean square), and 0.19 eV too low on average. The difference between two contacts on one crystal was 0.22 eV off, which is worse than the 0.17 eV of predicting none, though the difference between two semiconductors under one metal did beat that. These compounds, the ordered alloys and interface energies are unchecked. So these values are this method's, and aren't known to be a real contact's.", "properties": {}}, "notes": ["on this polar face the barrier is rough, as the potential's slope in the semiconductor's middle is followed in a straight line to the face", "every interface is clean and at 0 K; the search lets the outer 3 to 4 Å of each crystal mix, which for a reactive metal can take up most or all of the contact, as that may be only 11 Å thick", "the search is short and can miss the lowest arrangement, and the barriers have no image lowering or band bending", "the k-mesh is shifted to leave out the zone's centre, so states at a band's very edge aren't sampled; a negative barrier means that the Fermi level lies in the band, and its size is rough", "VASP supplied the band edges' small steps from the k-mesh to the true extrema, and the spin–orbit shift", "the search could add or remove outer atoms, so the element that meets the contact needn't be the one that usually ends this face", "the comparison with measurements above has no II–VI crystal; in a separate one, electron barriers on ZnS, ZnTe and CdTe were nearly 0.4 eV too low"], "caution": "Some of these results are doubtful; see the notes after them.", "electron_barrier_eV": -0.53, "hole_barrier_eV": 2.7, "hse06_band_gap_eV": 2.16, "interface_energy_J_per_m2": -1.2, "interface_energy_with_no_reservoir_J_per_m2": -0.08, "values_are": "means over the cells", "cells_without_a_result": 0, "barrier_standard_error_eV": 0.17, "barrier_standard_error_is": "from these cells' scatter", "chemical_potentials_against_the_elements_eV": {"Cd": -0.81, "S": -0.81, "Ca": -0.8, "Pb": -0.27}, "cells": [{"contact_face": "(111)", "contact_strains_percent": [3.9, 3.9], "area_angstrom2": 45.2, "formula": "Ca8Cd21Pb14S26", "electron_barrier_eV": -0.7, "hole_barrier_eV": 2.87, "interface_energy_J_per_m2": -1.38, "rough_electron_barrier_at_the_opposite_face_eV": 0.88, "k_mesh": [4, 4, 1], "largest_force_eV_per_angstrom": 0.036, "relaxation_settled": true, "thickest_mixed_layer_angstrom": 1.9, "contact_atoms": 22, "contact_atoms_over_3.6_angstrom_from_the_semiconductors": 11, "structure_from_the_learned_potential": {"lattice_angstrom": [[6.256, 3.612, 0.0], [-6.256, 3.612, 0.0], [0.106, -1.605, 42.707]], "species": ["Pb", "Pb", "Pb", "Pb", "S", "Ca", "Ca", "Ca", "S", "S", "S", "Cd", "Cd", "Cd", "S", "S", "S", "Cd", "Cd", "Cd", "S", "S", "S", "Cd", "Cd", "Cd", "S", "S", "S", "Cd", "Cd", "Cd", "S", "S", "S", "Cd", "Cd", "Cd", "S", "S", "S", "Cd", "Cd", "Cd", "S", "S", "S", "Cd", "Cd", "Cd", "S", "S", "S", "Ca", "Ca", "Ca", "S", "Pb", "Pb", "Pb", "Pb", "Pb", "Pb", "Pb", "Ca", "Pb", "Pb", "Pb", "Ca"], "cartesian_positions_angstrom": [[0.478, 6.174, -15.796], [0.263, 2.282, -15.968], [-2.691, 3.823, -16.087], [3.114, 4.045, -16.238], [-1.967, 5.911, -14.237], [4.205, 4.676, -12.626], [-4.034, 4.883, -12.519], [-0.15, 4.884, -12.283], [2.059, 3.673, -11.442], [0.092, 0.13, -11.397], [-2.146, 3.43, -11.387], [2.084, 3.62, -8.894], [0.02, 0.024, -8.861], [-2.092, 3.58, -8.853], [-0.007, 4.822, -8.067], [2.103, 1.222, -8.044], [4.17, 4.792, -8.035], [-4.17, 4.816, -5.5], [-2.085, 1.204, -5.5], [0.0, 4.816, -5.5], [-2.085, 3.612, -4.666], [0.0, 0.0, -4.666], [2.085, 3.612, -4.666], [-2.085, 3.612, -2.112], [0.0, 0.0, -2.112], [2.085, 3.612, -2.112], [-4.17, 4.816, -1.277], [-2.085, 1.204, -1.277], [0.0, 4.816, -1.277], [-4.17, 4.816, 1.277], [-2.085, 1.204, 1.277], [0.0, 4.816, 1.277], [-2.085, 3.612, 2.112], [0.0, 0.0, 2.112], [2.085, 3.612, 2.112], [-2.085, 3.612, 4.666], [0.0, 0.0, 4.666], [2.085, 3.612, 4.666], [-4.17, 4.816, 5.5], [-2.085, 1.204, 5.5], [0.0, 4.816, 5.5], [4.159, 4.68, 8.003], [2.037, 1.244, 8.055], [0.032, 4.858, 8.053], [-2.092, 3.57, 8.551], [2.038, 3.613, 9.048], [-6.229, 3.615, 9.045], [-2.094, 2.995, 10.995], [2.734, 4.19, 11.444], [-0.742, 0.505, 11.433], [-2.071, 5.305, 11.988], [2.099, 4.183, 13.929], [-0.12, 0.579, 13.94], [2.329, 1.507, 13.978], [-0.347, 5.129, 14.111], [-2.126, 1.412, 15.564], [-2.208, 4.101, 15.764], [5.802, 2.805, 18.317], [-3.495, 4.337, 18.316], [-0.353, 2.495, 18.432], [2.47, 4.345, 18.468], [-2.542, 2.454, 21.04], [3.674, 2.715, 21.036], [0.305, 0.751, 21.05], [0.399, 4.418, 21.183], [-0.637, 6.072, 24.217], [-0.482, 2.67, 24.218], [2.387, 4.349, 23.82], [-3.806, 4.252, 23.68]]}, "structure_relaxed_in_r2scan": {"lattice_angstrom": [[6.256, 3.612, 0.0], [-6.256, 3.612, 0.0], [0.417, -1.379, 42.756]], "species": ["Pb", "Pb", "Pb", "Pb", "S", "Ca", "Ca", "Ca", "S", "S", "S", "Cd", "Cd", "Cd", "S", "S", "S", "Cd", "Cd", "Cd", "S", "S", "S", "Cd", "Cd", "Cd", "S", "S", "S", "Cd", "Cd", "Cd", "S", "S", "S", "Cd", "Cd", "Cd", "S", "S", "S", "Cd", "Cd", "Cd", "S", "S", "S", "Cd", "Cd", "Cd", "S", "S", "S", "Ca", "Ca", "Ca", "S", "Pb", "Pb", "Pb", "Pb", "Pb", "Pb", "Pb", "Ca", "Pb", "Pb", "Pb", "Ca"], "cartesian_positions_angstrom": [[0.412, 6.317, -15.941], [0.133, 2.318, -16.088], [-2.766, 3.88, -16.044], [2.932, 4.002, -16.101], [-1.911, 5.939, -14.182], [4.237, 4.667, -12.603], [-3.993, 4.877, -12.577], [-0.106, 4.886, -12.31], [2.078, 3.647, -11.44], [0.151, 0.131, -11.398], [-2.112, 3.438, -11.396], [2.085, 3.621, -8.913], [0.036, 0.03, -8.881], [-2.088, 3.576, -8.879], [-0.002, 4.826, -8.055], [2.116, 1.224, -8.027], [4.178, 4.791, -8.026], [-4.17, 4.816, -5.5], [-2.085, 1.204, -5.5], [0.0, 4.816, -5.5], [-2.085, 3.612, -4.666], [0.0, 0.0, -4.666], [2.085, 3.612, -4.666], [-2.085, 3.612, -2.112], [0.0, 0.0, -2.112], [2.085, 3.612, -2.112], [-4.17, 4.816, -1.277], [-2.085, 1.204, -1.277], [0.0, 4.816, -1.277], [-4.17, 4.816, 1.277], [-2.085, 1.204, 1.277], [0.0, 4.816, 1.277], [-2.085, 3.612, 2.112], [0.0, 0.0, 2.112], [2.085, 3.612, 2.112], [-2.085, 3.612, 4.666], [0.0, 0.0, 4.666], [2.085, 3.612, 4.666], [-4.17, 4.816, 5.5], [-2.085, 1.204, 5.5], [0.0, 4.816, 5.5], [4.162, 4.722, 8.002], [2.048, 1.248, 8.052], [0.028, 4.861, 8.051], [-2.089, 3.587, 8.612], [2.055, 3.625, 9.029], [-6.24, 3.626, 9.031], [-2.091, 2.953, 11.076], [2.739, 4.083, 11.46], [-0.708, 0.409, 11.456], [-2.082, 5.29, 12.056], [2.122, 4.222, 13.898], [-0.134, 0.619, 13.903], [2.324, 1.54, 14.106], [-0.324, 5.168, 14.214], [-2.131, 1.422, 15.631], [-2.175, 4.092, 15.784], [5.816, 2.687, 18.256], [-3.704, 4.342, 18.283], [-0.354, 2.448, 18.379], [2.299, 4.36, 18.398], [-2.559, 2.438, 21.0], [3.731, 2.616, 21.002], [0.355, 0.71, 21.09], [0.47, 4.341, 21.263], [-0.701, 6.243, 24.134], [-0.582, 2.622, 24.052], [2.538, 4.411, 23.875], [-3.767, 4.321, 23.776]]}}, {"contact_face": "(100)", "contact_strains_percent": [3.9, -0.0], "area_angstrom2": 75.3, "formula": "Ca15Cd35Pb26S41", "electron_barrier_eV": -0.36, "hole_barrier_eV": 2.52, "interface_energy_J_per_m2": -1.03, "rough_electron_barrier_at_the_opposite_face_eV": -0.14, "depth_of_the_deepest_atom_whose_bonding_differs_from_the_bulks_angstrom": 4.1, "k_mesh": [4, 4, 1], "largest_force_eV_per_angstrom": 0.088, "relaxation_settled": true, "thickest_mixed_layer_angstrom": 0.5, "contact_atoms": 41, "contact_atoms_over_3.6_angstrom_from_the_semiconductors": 29, "structure_from_the_learned_potential": {"lattice_angstrom": [[6.256, 3.612, 0.0], [-8.341, 7.223, 0.0], [3.039, 0.527, 42.563]], "species": ["Pb", "Pb", "Pb", "Pb", "Pb", "Pb", "Pb", "Pb", "Ca", "Ca", "Ca", "S", "S", "S", "S", "S", "Ca", "Ca", "Cd", "Cd", "Cd", "Cd", "Cd", "S", "S", "S", "S", "S", "Cd", "Cd", "Cd", "Cd", "Cd", "S", "S", "S", "S", "S", "Cd", "Cd", "Cd", "Cd", "Cd", "S", "S", "S", "S", "S", "Cd", "Cd", "Cd", "Cd", "Cd", "S", "S", "S", "S", "S", "Cd", "Cd", "Cd", "Cd", "Cd", "S", "S", "S", "S", "S", "Cd", "Cd", "Cd", "Cd", "Cd", "S", "S", "S", "S", "S", "Cd", "Cd", "Cd", "Cd", "Cd", "S", "S", "S", "S", "S", "Ca", "Ca", "Ca", "Ca", "S", "Pb", "Pb", "Pb", "Pb", "Pb", "Pb", "Ca", "Pb", "Ca", "Pb", "Ca", "Pb", "Pb", "Pb", "Pb", "Pb", "Pb", "Pb", "Ca", "Pb", "Ca", "Pb", "Ca", "Pb"], "cartesian_positions_angstrom": [[2.608, 2.52, -16.082], [-2.219, 3.683, -15.991], [-0.97, 8.322, -16.064], [1.095, 5.806, -15.932], [-0.31, 0.8, -15.953], [-4.276, 6.458, -15.994], [0.372, 3.428, -14.091], [-3.456, 9.024, -14.056], [-2.263, 5.964, -13.126], [-6.376, 5.796, -12.942], [4.284, 5.012, -12.868], [-4.272, 6.921, -11.572], [-0.338, 7.184, -11.554], [0.113, 0.128, -11.584], [-2.203, 3.738, -11.535], [2.698, 4.014, -10.994], [0.204, 4.709, -10.965], [2.285, 1.487, -10.965], [-2.167, 10.775, -9.077], [-2.281, 3.537, -9.041], [-0.11, 7.385, -9.032], [-4.005, 7.029, -9.027], [2.23, 3.708, -8.441], [-0.059, 4.853, -8.161], [-6.196, 8.373, -8.171], [-2.168, 8.459, -8.07], [-4.251, 4.739, -8.049], [4.358, 4.912, -7.974], [-6.256, 8.427, -5.5], [-4.17, 4.816, -5.5], [-2.085, 8.427, -5.5], [4.17, 4.816, -5.5], [0.0, 4.816, -5.5], [-4.17, 7.223, -4.666], [-2.085, 3.612, -4.666], [0.0, 7.223, -4.666], [0.0, 0.0, -4.666], [2.085, 3.612, -4.666], [-4.17, 7.223, -2.112], [-2.085, 3.612, -2.112], [0.0, 7.223, -2.112], [0.0, 0.0, -2.112], [2.085, 3.612, -2.112], [-6.256, 8.427, -1.277], [-4.17, 4.816, -1.277], [-2.085, 8.427, -1.277], [4.17, 4.816, -1.277], [0.0, 4.816, -1.277], [-6.256, 8.427, 1.277], [-4.17, 4.816, 1.277], [-2.085, 8.427, 1.277], [4.17, 4.816, 1.277], [0.0, 4.816, 1.277], [-4.17, 7.223, 2.112], [-2.085, 3.612, 2.112], [0.0, 7.223, 2.112], [0.0, 0.0, 2.112], [2.085, 3.612, 2.112], [-4.17, 7.223, 4.666], [-2.085, 3.612, 4.666], [0.0, 7.223, 4.666], [0.0, 0.0, 4.666], [2.085, 3.612, 4.666], [-6.256, 8.427, 5.5], [-4.17, 4.816, 5.5], [-2.085, 8.427, 5.5], [4.17, 4.816, 5.5], [0.0, 4.816, 5.5], [-2.093, 8.404, 8.0], [-6.226, 8.443, 8.007], [4.138, 4.831, 8.009], [-4.185, 4.793, 8.008], [-0.002, 4.775, 8.012], [0.005, 0.008, 8.787], [-0.02, 7.194, 8.868], [-4.167, 7.2, 8.902], [2.092, 3.605, 8.939], [-2.103, 3.616, 8.923], [0.008, 0.018, 11.236], [-0.113, 7.165, 11.343], [-4.114, 7.13, 11.38], [2.085, 3.719, 11.436], [-2.139, 3.681, 11.414], [-2.109, 8.508, 12.373], [-6.228, 8.372, 12.394], [4.281, 4.849, 12.383], [-0.035, 4.808, 12.419], [-4.319, 4.751, 12.439], [-6.333, 6.028, 14.156], [-4.139, 9.597, 14.066], [0.054, 2.416, 14.205], [1.729, 6.264, 14.423], [2.188, 3.749, 15.086], [-3.917, 5.498, 16.639], [6.022, 3.381, 16.584], [-0.896, 7.23, 16.506], [-2.108, 2.551, 16.847], [-5.706, 8.3, 16.781], [0.468, 4.376, 17.232], [0.174, 1.675, 19.296], [3.233, 3.622, 19.094], [-3.269, 7.965, 19.11], [-6.412, 5.881, 18.806], [1.469, 6.635, 19.296], [-1.93, 4.858, 19.316], [0.831, 4.199, 21.589], [2.598, 1.245, 21.644], [5.636, 2.978, 21.65], [-0.946, 7.29, 21.673], [-4.175, 5.459, 21.683], [-2.352, 2.39, 21.615], [0.101, 1.827, 24.006], [3.183, 3.642, 24.034], [-3.436, 7.823, 24.059], [-6.561, 5.966, 24.128], [1.436, 6.565, 24.082], [-1.688, 4.831, 23.851]]}, "structure_relaxed_in_r2scan": {"lattice_angstrom": [[6.256, 3.612, 0.0], [-8.341, 7.223, 0.0], [3.134, 0.551, 42.781]], "species": ["Pb", "Pb", "Pb", "Pb", "Pb", "Pb", "Pb", "Pb", "Ca", "Ca", "Ca", "S", "S", "S", "S", "S", "Ca", "Ca", "Cd", "Cd", "Cd", "Cd", "Cd", "S", "S", "S", "S", "S", "Cd", "Cd", "Cd", "Cd", "Cd", "S", "S", "S", "S", "S", "Cd", "Cd", "Cd", "Cd", "Cd", "S", "S", "S", "S", "S", "Cd", "Cd", "Cd", "Cd", "Cd", "S", "S", "S", "S", "S", "Cd", "Cd", "Cd", "Cd", "Cd", "S", "S", "S", "S", "S", "Cd", "Cd", "Cd", "Cd", "Cd", "S", "S", "S", "S", "S", "Cd", "Cd", "Cd", "Cd", "Cd", "S", "S", "S", "S", "S", "Ca", "Ca", "Ca", "Ca", "S", "Pb", "Pb", "Pb", "Pb", "Pb", "Pb", "Ca", "Pb", "Ca", "Pb", "Ca", "Pb", "Pb", "Pb", "Pb", "Pb", "Pb", "Pb", "Ca", "Pb", "Ca", "Pb", "Ca", "Pb"], "cartesian_positions_angstrom": [[2.586, 2.426, -16.252], [-2.269, 3.723, -15.981], [-1.149, 8.348, -16.035], [0.755, 5.67, -16.103], [-0.554, 0.695, -16.124], [-4.328, 6.582, -16.029], [0.406, 3.312, -14.178], [-3.569, 9.022, -14.02], [-2.325, 5.939, -13.119], [-6.411, 5.748, -12.941], [4.321, 5.026, -12.85], [-4.319, 6.779, -11.484], [-0.402, 7.147, -11.533], [0.146, 0.152, -11.552], [-2.255, 3.726, -11.502], [2.702, 4.067, -10.965], [0.18, 4.653, -11.052], [2.365, 1.528, -11.151], [-2.119, 10.777, -9.074], [-2.296, 3.535, -9.034], [-0.121, 7.349, -9.046], [-4.047, 7.03, -8.993], [2.232, 3.714, -8.483], [-0.066, 4.831, -8.142], [-6.19, 8.39, -8.153], [-2.168, 8.448, -8.044], [-4.272, 4.722, -8.01], [4.373, 4.901, -7.947], [-6.256, 8.427, -5.5], [-4.17, 4.816, -5.5], [-2.085, 8.427, -5.5], [4.17, 4.816, -5.5], [0.0, 4.816, -5.5], [-4.17, 7.223, -4.666], [-2.085, 3.612, -4.666], [0.0, 7.223, -4.666], [0.0, 0.0, -4.666], [2.085, 3.612, -4.666], [-4.17, 7.223, -2.112], [-2.085, 3.612, -2.112], [0.0, 7.223, -2.112], [0.0, 0.0, -2.112], [2.085, 3.612, -2.112], [-6.256, 8.427, -1.277], [-4.17, 4.816, -1.277], [-2.085, 8.427, -1.277], [4.17, 4.816, -1.277], [0.0, 4.816, -1.277], [-6.256, 8.427, 1.277], [-4.17, 4.816, 1.277], [-2.085, 8.427, 1.277], [4.17, 4.816, 1.277], [0.0, 4.816, 1.277], [-4.17, 7.223, 2.112], [-2.085, 3.612, 2.112], [0.0, 7.223, 2.112], [0.0, 0.0, 2.112], [2.085, 3.612, 2.112], [-4.17, 7.223, 4.666], [-2.085, 3.612, 4.666], [0.0, 7.223, 4.666], [0.0, 0.0, 4.666], [2.085, 3.612, 4.666], [-6.256, 8.427, 5.5], [-4.17, 4.816, 5.5], [-2.085, 8.427, 5.5], [4.17, 4.816, 5.5], [0.0, 4.816, 5.5], [-2.065, 8.377, 8.02], [-6.19, 8.494, 8.054], [4.116, 4.791, 8.069], [-4.159, 4.8, 8.02], [0.066, 4.724, 8.062], [0.041, -0.012, 8.699], [0.017, 7.176, 8.819], [-4.141, 7.19, 8.895], [2.113, 3.594, 9.114], [-2.09, 3.607, 8.869], [0.12, -0.028, 11.173], [-0.101, 7.16, 11.313], [-4.077, 7.011, 11.401], [2.158, 3.73, 11.768], [-2.148, 3.655, 11.398], [-2.102, 8.478, 12.319], [-6.146, 8.16, 12.404], [4.522, 4.898, 12.251], [-0.156, 4.878, 12.397], [-4.337, 4.662, 12.473], [-6.415, 6.016, 14.246], [-4.088, 9.285, 14.16], [-0.071, 2.398, 14.296], [1.477, 6.246, 14.514], [2.26, 3.731, 14.454], [-4.012, 5.596, 16.631], [5.826, 3.324, 16.709], [-1.029, 7.349, 16.671], [-2.354, 2.609, 16.914], [-5.88, 8.46, 16.818], [0.52, 4.334, 17.077], [0.007, 1.828, 19.334], [3.051, 3.738, 19.064], [-3.36, 8.125, 19.217], [-6.426, 6.125, 18.911], [1.351, 6.764, 19.296], [-1.863, 4.974, 19.155], [0.789, 4.334, 21.718], [2.485, 1.336, 21.733], [5.626, 3.14, 21.772], [-1.083, 7.305, 21.713], [-4.169, 5.528, 21.707], [-2.454, 2.487, 21.738], [0.067, 2.011, 24.188], [3.173, 3.808, 24.228], [-3.471, 7.864, 24.169], [-6.597, 6.182, 24.005], [1.28, 6.729, 24.216], [-1.787, 4.925, 23.982]]}}], "notes_on_the_results": {"notes": ["in cells 1 and 2 the two interfaces together are rich in the semiconductor's anions, as the search could choose among a face's endings and add atoms; a real contact with fewer to draw on could have another barrier", "at electron barriers under 0.18 eV the Fermi level is inside r²SCAN's own conduction band, whose electrons may hold the barrier up", "in 1 of its 2 cells the two crystals have mixed, so the interface isn't abrupt: the barrier there is that of the mixed layer found, and not of the contact's own crystal and face, and the interface energy includes the heat of that reaction, as far as this thin cell and short search let it go", "the search could add or remove atoms at the chemical potentials given, as if from a reservoir, and the interface energy includes what that gained; had the two crystals been their only source, with pure elements left over, the same cells would give −0.08 J/m², or less if those elements reacted in turn", "the calculated gap is 0.2 to 0.4 eV narrower than the measured one"]}, "run_times": ["structure search with the learned potential PET-MAD, 2 runs (69 to 117 atoms): 408 to 432 s each on 16 vCPUs (AMD EPYC, Intel Xeon).", "r²SCAN relaxation in our DFT code, 2 runs (69 to 117 atoms): 116 to 471 s each on 16 vCPUs (AMD EPYC).", "r²SCAN single point in our DFT code (69 atoms): 162 s on 16 vCPUs (AMD EPYC).", "r²SCAN single point in our DFT code (117 atoms): 371 s on 16 vCPUs (Intel Xeon)."]}